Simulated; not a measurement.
{"material": "Sr₀.₅Ca₀.₅SnO₃/PbTiO₃ on Sr₀.₅Ca₀.₅SnO₃(001)", "family": "junctions of perovskite oxides", "design": {"substrate": "Sr0.5Ca0.5SnO3", "face": "001", "first": "Sr0.5Ca0.5SnO3", "second": "PbTiO3"}, "junction": "Sr₀.₅Ca₀.₅SnO₃/PbTiO₃ on Sr₀.₅Ca₀.₅SnO₃(001)", "structure": "perovskite", "substrate": "Sr₀.₅Ca₀.₅SnO₃", "face": "(001)", "method": {"program": "dft", "version": "0.2.0 for most permittivities and relaxations of superlattices", "settings": "PAW at 520 eV. Each layer is relaxed in r²SCAN as a strained bulk crystal. Its band edges are those of a dielectric-dependent hybrid, which is PBE0 with its share of exact exchange set once to the inverse of the layer's electronic permittivity in r²SCAN. r²SCAN adds the shifts from a finer k-mesh and from spin–orbit coupling. The potentials at the atoms of an r²SCAN superlattice line up the two layers, whose middles are held while the interfaces relax, and the barriers are the mean of its two interfaces'."}, "check_against_measurements": {"summary": "The barrier for holes was compared with five measured junctions (Schafranek et al., 2011; Treske et al., 2015; Baniecki et al., 2017; Kim et al., 2019; Hoffmann et al., 2026), which are too few for a verdict. Two of the five are photoemission values that their authors think 0.3 and 0.4 eV too small, and two more junctions were left out since laboratories disagree. Its mean error was 0.58 eV in a value, more than the measured values' mean size of 0.34 eV, and 0.43 eV in a change between two junctions, which beats predicting no change (0.73 eV) only through one of the five. Two barriers calculated as 1.1 eV were measured as 0.16 and 0.30 eV, and one calculated as −0.54 eV as 0.15 eV. HSE06, which hadn't been chosen beforehand, did better on the same five, with 0.37 eV in a value and 0.16 eV in a change. The barrier for electrons did worse than predicting no change, with a mean error of 1.2 eV on six junctions, whose values were derived from valence offsets and gaps, or from tunnelling fits that their authors call underestimates (Kim et al., 2017 and 2019; Cho et al., 2021). Alloys and the gaps are unchecked.", "properties": {"barrier for holes": {"bar": "missed, with too few cases, an error in a change of 0.43 eV, against a bar of 0.35 and 0.73 for predicting no change, and an error in a value of 0.58 eV, against a bar of 0.17", "least_change_taken_as_resolved": "0.75 eV"}}, "failed": {"barrier for electrons": "an error in a change of 0.83 eV, against a bar of 0.13 and 0.27 for predicting no change"}}, "warnings": "An alloy is one small ordered cell, the interfaces are undoped, and the atoms don't vibrate. Whether a layer could be grown, or would relax its strain, separate or take another structure, is untested. Each bulk layer keeps a centre of inversion, so a ferroelectric is calculated unpolarised. The superlattice's free planes can polarise. In five junctions with a titanate, barring their moves in the plane changed the r²SCAN line-up by up to 0.05 eV. Relaxed in the DFT code's r²SCAN, eleven alloys' lattice constants lay from 0.1% below to 0.8% above the interpolated ones, so an alloy's strains can be out by that much. Two B cations in equal amounts are in rock-salt order, whose gap may be far from a random alloy's. The layers share an AO plane at one interface and a BO₂ plane at the other, and the barriers are the mean of the two. Those planes leave no charge even where the cations' valences differ, so any electron gas is left out.", "definitions": "The barrier for electrons is the second layer's conduction edge less the first's, and that for holes is the first's valence edge less the second's. Of the four methods, the last is the result, and the only one that the check against measurements speaks of. The substrate only sets the lattice in the plane. Strain is positive under tension, against a lattice that in an alloy is interpolated linearly between calculated ones.", "barriers_from_the_first_layer_into_the_second_eV": {"r²SCAN": {"electrons": -0.324, "holes": -0.871}, "HSE06": {"electrons": -0.017, "holes": -1.289}, "dielectric-dependent hybrid": {"electrons": -0.399, "holes": -1.84}, "that hybrid with spin–orbit coupling": {"electrons": -0.437, "holes": -1.833}}, "calculated_alignment": "straddling (type I)", "layers": [{"material": "Sr₀.₅Ca₀.₅SnO₃", "is_an_ordered_model_of_an_alloy": true, "strains_along_the_cell_vectors_in_the_plane_percent": [0.0, 0.0], "principal_strains_in_the_plane_percent": [0.0, 0.0], "strain_along_the_growth_percent": 0.15, "mean_bonds_A": {"Sn–O": 2.063}, "mean_B_O_B_angles_degrees": {"in the plane": 152.1, "across the plane": 151.8}, "electronic_permittivity_r2scan": 3.96, "share_of_exact_exchange": 0.252, "orbitals_of_the_edges_r2scan": {"valence": {"O 2p": 0.99, "Sr 4p": 0.006}, "conduction": {"O 2s": 0.24, "O 2p": 0.223, "Sn 5s": 0.412, "Sr 5s": 0.06, "Ca 4s": 0.057}}, "gap_eV": {"r²SCAN": 2.94, "HSE06": 3.871, "dielectric-dependent hybrid": 4.618, "that hybrid with spin–orbit coupling": 4.622}, "structure_before_relaxing_A": {"symbols": ["O", "O", "O", "O", "O", "O", "O", "O", "O", "O", "O", "O", "Sn", "Sn", "Sn", "Sn", "Sr", "Ca", "Sr", "Ca"], "cell": [[5.658, 0.0, 0.0], [0.0, 5.658, 0.0], [0.0, 0.0, 8.001]], "positions": [[1.27305, 1.55595, -0.200041], [4.10205, 1.27305, 0.200041], [1.55595, 4.38495, -0.200041], [4.38495, 4.10205, 0.200041], [0.282878, 0.0, 2.00025], [2.546122, 2.829, 2.00025], [1.27305, 1.55595, 4.200541], [4.10205, 1.27305, 3.800459], [1.55595, 4.38495, 4.200541], [4.38495, 4.10205, 3.800459], [-0.282878, 0.0, 6.00075], [3.111878, 2.829, 6.00075], [0.0, 0.0, 0.0], [2.829, 2.829, 0.0], [0.0, 0.0, 4.0005], [2.829, 2.829, 4.0005], [2.829, 0.0, 2.00025], [0.0, 2.829, 2.00025], [2.829, 0.0, 6.00075], [0.0, 2.829, 6.00075]]}, "structure_after_relaxing_A": {"symbols": ["O", "O", "O", "O", "O", "O", "O", "O", "O", "O", "O", "O", "Sn", "Sn", "Sn", "Sn", "Sr", "Ca", "Sr", "Ca"], "cell": [[5.658, 0.0, 0.0], [0.0, 5.658, 0.0], [0.0, 0.0, 8.012763]], "positions": [[1.151074, 1.674109, 7.607085], [4.004111, 1.181373, 0.293505], [1.653889, 4.476627, 7.719258], [4.506926, 3.983891, 0.405678], [0.416208, 0.239797, 2.003191], [2.303076, 2.872284, 2.003191], [1.151074, 1.674109, 4.41206], [4.004111, 1.181373, 3.712877], [1.653889, 4.476627, 4.299887], [4.506926, 3.983891, 3.600704], [5.241792, -0.239797, 6.009572], [3.354924, 2.785716, 6.009572], [0.0, 0.0, 0.0], [2.829, 2.829, 0.0], [0.0, 0.0, 4.006382], [2.829, 2.829, 4.006382], [2.864913, -0.202223, 2.003191], [-0.046225, 2.601161, 2.003191], [2.793087, 0.202223, 6.009572], [0.046225, 3.056839, 6.009572]]}}, {"material": "PbTiO₃", "is_an_ordered_model_of_an_alloy": false, "strains_along_the_cell_vectors_in_the_plane_percent": [1.69, 1.69], "principal_strains_in_the_plane_percent": [1.69, 1.69], "strain_along_the_growth_percent": -1.42, "mean_bonds_A": {"Ti–O": 1.984}, "mean_B_O_B_angles_degrees": {"in the plane": 173.3, "across the plane": 171.0}, "electronic_permittivity_r2scan": 7.62, "share_of_exact_exchange": 0.131, "orbitals_of_the_edges_r2scan": {"valence": {"O 2p": 0.74, "Pb 6s": 0.258}, "conduction": {"Ti 3d": 0.997}}, "gap_eV": {"r²SCAN": 1.746, "HSE06": 2.565, "dielectric-dependent hybrid": 2.378, "that hybrid with spin–orbit coupling": 2.351}, "structure_before_relaxing_A": {"symbols": ["O", "O", "O", "O", "O", "O", "O", "O", "O", "O", "O", "O", "Ti", "Ti", "Ti", "Ti", "Pb", "Pb", "Pb", "Pb"], "cell": [[5.658, 0.0, 0.0], [0.0, 5.658, 0.0], [0.0, 0.0, 7.790298]], "positions": [[1.27305, 1.55595, -0.19475], [4.10205, 1.27305, 0.19475], [1.55595, 4.38495, -0.19475], [4.38495, 4.10205, 0.19475], [0.282911, 0.0, 1.947574], [2.546089, 2.829, 1.947574], [1.27305, 1.55595, 4.089898], [4.10205, 1.27305, 3.700399], [1.55595, 4.38495, 4.089898], [4.38495, 4.10205, 3.700399], [-0.282911, 0.0, 5.842723], [3.111911, 2.829, 5.842723], [0.0, 0.0, 0.0], [2.829, 2.829, 0.0], [0.0, 0.0, 3.895149], [2.829, 2.829, 3.895149], [2.829, 0.0, 1.947574], [0.0, 2.829, 1.947574], [2.829, 0.0, 5.842723], [0.0, 2.829, 5.842723]]}, "structure_after_relaxing_A": {"symbols": ["O", "O", "O", "O", "O", "O", "O", "O", "O", "O", "O", "O", "Ti", "Ti", "Ti", "Ti", "Pb", "Pb", "Pb", "Pb"], "cell": [[5.658, 0.0, 0.0], [0.0, 5.658, 0.0], [0.0, 0.0, 7.757544]], "positions": [[1.414042, 1.414841, 7.639861], [4.243042, 1.414159, 0.117683], [1.414958, 4.243841, 7.639861], [4.243958, 4.243159, 0.117683], [0.153347, -0.000442, 1.939386], [2.675653, 2.828558, 1.939386], [1.414042, 1.414841, 3.996455], [4.243042, 1.414159, 3.761089], [1.414958, 4.243841, 3.996455], [4.243958, 4.243159, 3.761089], [5.504653, 0.000442, 5.818158], [2.982347, 2.829442, 5.818158], [-0.0, -0.0, 0.0], [2.829, 2.829, 0.0], [-0.0, -0.0, 3.878772], [2.829, 2.829, 3.878772], [2.851599, 0.001401, 1.939386], [-0.022599, 2.830401, 1.939386], [2.806401, -0.001401, 5.818158], [0.022599, 2.827599, 5.818158]]}}], "superlattice": {"thicknesses_A": {"PbTiO₃": 21.3, "Sr₀.₅Ca₀.₅SnO₃": 26.0}, "atoms_held": [1, 3, 6, 8, 11, 14, 17, 20, 23, 26, 29, 31, 34, 36, 39, 42, 45, 48, 51, 53, 56, 59, 63, 66, 70, 73, 76, 79, 82, 85, 89, 92, 95, 98, 102, 105, 108, 111, 115, 118], "structure_before_relaxing_A": {"symbols": ["O", "O", "O", "O", "O", "O", "O", "O", "O", "O", "O", "O", "O", "O", "O", "O", "O", "O", "O", "O", "O", "O", "O", "O", "O", "O", "O", "O", "O", "O", "O", "O", "O", "Ti", "Ti", "Ti", "Ti", "Ti", "Ti", "Ti", "Ti", "Ti", "Ti", "Ti", "Pb", "Pb", "Pb", "Pb", "Pb", "Pb", "Pb", "Pb", "Pb", "Pb", "Pb", "O", "O", "O", "O", "O", "O", "O", "O", "O", "O", "O", "O", "O", "O", "O", "O", "O", "O", "O", "O", "O", "O", "O", "O", "O", "O", "O", "O", "O", "O", "O", "O", "O", "O", "O", "O", "O", "O", "O", "Sn", "Sn", "Sn", "Sn", "Sn", "Sn", "Sn", "Sn", "Sn", "Sn", "Sn", "Sn", "Sn", "Sr", "Sr", "Sr", "Ca", "Ca", "Ca", "Sr", "Sr", "Sr", "Sr", "Ca", "Ca", "Ca"], "cell": [[5.658, 0.0, 0.0], [0.0, 5.658, 0.0], [0.0, 0.0, 47.374726]], "positions": [[1.414042, 1.414841, 47.257043], [1.414042, 1.414841, 7.639861], [1.414042, 1.414841, 15.397405], [4.243042, 1.414159, 7.875227], [4.243042, 1.414159, 15.632771], [1.414958, 4.243841, 47.257043], [1.414958, 4.243841, 7.639861], [1.414958, 4.243841, 15.397405], [4.243958, 4.243159, 7.875227], [4.243958, 4.243159, 15.632771], [0.153347, 5.657558, 1.939386], [0.153347, 5.657558, 9.69693], [0.153347, 5.657558, 17.454474], [2.675653, 2.828558, 1.939386], [2.675653, 2.828558, 9.69693], [2.675653, 2.828558, 17.454474], [1.414042, 1.414841, 3.996455], [1.414042, 1.414841, 11.753999], [1.414042, 1.414841, 19.511543], [4.243042, 1.414159, 3.761089], [4.243042, 1.414159, 11.518633], [4.243042, 1.414159, 19.276177], [1.414958, 4.243841, 3.996455], [1.414958, 4.243841, 11.753999], [1.414958, 4.243841, 19.511543], [4.243958, 4.243159, 3.761089], [4.243958, 4.243159, 11.518633], [4.243958, 4.243159, 19.276177], [5.504653, 0.000442, 5.818158], [5.504653, 0.000442, 13.575702], [2.982347, 2.829442, 5.818158], [2.982347, 2.829442, 13.575702], [2.982347, 2.829442, 21.333246], [0.0, 0.0, 0.0], [0.0, 0.0, 7.757544], [0.0, 0.0, 15.515088], [2.829, 2.829, 7.757544], [2.829, 2.829, 15.515088], [0.0, 0.0, 3.878772], [0.0, 0.0, 11.636316], [0.0, 0.0, 19.39386], [2.829, 2.829, 3.878772], [2.829, 2.829, 11.636316], [2.829, 2.829, 19.39386], [2.851599, 0.001401, 1.939386], [2.851599, 0.001401, 9.69693], [2.851599, 0.001401, 17.454474], [5.635401, 2.830401, 1.939386], [5.635401, 2.830401, 9.69693], [5.635401, 2.830401, 17.454474], [2.806401, 5.656599, 5.818158], [2.806401, 5.656599, 13.575702], [0.022599, 2.827599, 5.818158], [0.022599, 2.827599, 13.575702], [0.022599, 2.827599, 21.333246], [1.151074, 1.674109, 22.930759], [1.151074, 1.674109, 30.943522], [1.151074, 1.674109, 38.956285], [4.004111, 1.181373, 23.629942], [4.004111, 1.181373, 31.642705], [4.004111, 1.181373, 39.655468], [4.004111, 1.181373, 0.293505], [1.653889, 4.476627, 23.042932], [1.653889, 4.476627, 31.055695], [1.653889, 4.476627, 39.068458], [4.506926, 3.983891, 23.742115], [4.506926, 3.983891, 31.754878], [4.506926, 3.983891, 39.767641], [4.506926, 3.983891, 0.405678], [0.416208, 0.239797, 25.339628], [0.416208, 0.239797, 33.352391], [0.416208, 0.239797, 41.365154], [2.303076, 2.872284, 25.339628], [2.303076, 2.872284, 33.352391], [2.303076, 2.872284, 41.365154], [1.151074, 1.674109, 27.748497], [1.151074, 1.674109, 35.76126], [1.151074, 1.674109, 43.774023], [4.004111, 1.181373, 27.049314], [4.004111, 1.181373, 35.062077], [4.004111, 1.181373, 43.07484], [1.653889, 4.476627, 27.636324], [1.653889, 4.476627, 35.649087], [1.653889, 4.476627, 43.66185], [4.506926, 3.983891, 26.937141], [4.506926, 3.983891, 34.949904], [4.506926, 3.983891, 42.962667], [5.241792, 5.418203, 21.333246], [5.241792, 5.418203, 29.346009], [5.241792, 5.418203, 37.358772], [5.241792, 5.418203, 45.371535], [3.354924, 2.785716, 29.346009], [3.354924, 2.785716, 37.358772], [3.354924, 2.785716, 45.371535], [0.0, 0.0, 23.336437], [0.0, 0.0, 31.3492], [0.0, 0.0, 39.361963], [2.829, 2.829, 23.336437], [2.829, 2.829, 31.3492], [2.829, 2.829, 39.361963], [2.829, 2.829, -0.0], [0.0, 0.0, 27.342819], [0.0, 0.0, 35.355582], [0.0, 0.0, 43.368345], [2.829, 2.829, 27.342819], [2.829, 2.829, 35.355582], [2.829, 2.829, 43.368345], [2.864913, 5.455777, 25.339628], [2.864913, 5.455777, 33.352391], [2.864913, 5.455777, 41.365154], [5.611775, 2.601161, 25.339628], [5.611775, 2.601161, 33.352391], [5.611775, 2.601161, 41.365154], [2.793087, 0.202223, 21.333246], [2.793087, 0.202223, 29.346009], [2.793087, 0.202223, 37.358772], [2.793087, 0.202223, 45.371535], [0.046225, 3.056839, 29.346009], [0.046225, 3.056839, 37.358772], [0.046225, 3.056839, 45.371535]]}, "structure_after_relaxing_A": {"symbols": ["O", "O", "O", "O", "O", "O", "O", "O", "O", "O", "O", "O", "O", "O", "O", "O", "O", "O", "O", "O", "O", "O", "O", "O", "O", "O", "O", "O", "O", "O", "O", "O", "O", "Ti", "Ti", "Ti", "Ti", "Ti", "Ti", "Ti", "Ti", "Ti", "Ti", "Ti", "Pb", "Pb", "Pb", "Pb", "Pb", "Pb", "Pb", "Pb", "Pb", "Pb", "Pb", "O", "O", "O", "O", "O", "O", "O", "O", "O", "O", "O", "O", "O", "O", "O", "O", "O", "O", "O", "O", "O", "O", "O", "O", "O", "O", "O", "O", "O", "O", "O", "O", "O", "O", "O", "O", "O", "O", "O", "Sn", "Sn", "Sn", "Sn", "Sn", "Sn", "Sn", "Sn", "Sn", "Sn", "Sn", "Sn", "Sn", "Sr", "Sr", "Sr", "Ca", "Ca", "Ca", "Sr", "Sr", "Sr", "Sr", "Ca", "Ca", "Ca"], "cell": [[5.658, 0.0, 0.0], [0.0, 5.658, 0.0], [0.0, 0.0, 47.374726]], "positions": [[1.239994, 1.503224, 47.006124], [1.414042, 1.414841, 7.639861], [1.424108, 1.332504, 15.395917], [4.243042, 1.414159, 7.875227], [4.253814, 1.362072, 15.613093], [1.452959, 4.346478, 47.054972], [1.414958, 4.243841, 7.639861], [1.405562, 4.161158, 15.403431], [4.243958, 4.243159, 7.875227], [4.236407, 4.18894, 15.622246], [0.196271, 5.58241, 1.913165], [0.153347, 5.657558, 9.69693], [0.154749, 5.554132, 17.458374], [2.624167, 2.675825, 1.953753], [2.675653, 2.828558, 9.69693], [2.67616, 2.707726, 17.454573], [1.427057, 1.330781, 4.018554], [1.414042, 1.414841, 11.753999], [1.385348, 1.358009, 19.541049], [4.235329, 1.315431, 3.765935], [4.243042, 1.414159, 11.518633], [4.218504, 1.333109, 19.286546], [1.415962, 4.165012, 3.992088], [1.414958, 4.243841, 11.753999], [1.45622, 4.210439, 19.532479], [4.245847, 4.15135, 3.74154], [4.243958, 4.243159, 11.518633], [4.241407, 4.18402, 19.24805], [5.503044, -0.098586, 5.816079], [5.504653, 0.000442, 13.575702], [2.985474, 2.749513, 5.815277], [2.982347, 2.829442, 13.575702], [3.093191, 2.795174, 21.320386], [-0.019475, 0.071479, -0.107571], [0.0, 0.0, 7.757544], [-0.014833, 0.144084, 15.512308], [2.829, 2.829, 7.757544], [2.83331, 2.969397, 15.514647], [0.024858, 0.156852, 3.849893], [0.0, 0.0, 11.636316], [-0.024041, 0.163052, 19.402746], [2.82344, 2.970373, 3.884145], [2.829, 2.829, 11.636316], [2.842713, 2.991089, 19.40337], [2.874432, 0.187236, 1.987844], [2.851599, 0.001401, 9.69693], [2.799547, 0.266301, 17.442094], [5.641794, 3.089847, 1.934004], [5.635401, 2.830401, 9.69693], [5.663114, 3.104747, 17.444413], [2.836955, 5.844208, 5.841928], [2.806401, 5.656599, 13.575702], [0.012556, 3.032199, 5.832464], [0.022599, 2.827599, 13.575702], [0.009347, 2.966461, 21.294547], [1.17791, 1.639394, 23.07885], [1.151074, 1.674109, 30.943522], [1.150277, 1.673023, 38.944589], [4.012416, 1.162029, 23.580474], [4.004111, 1.181373, 31.642705], [4.000515, 1.185239, 39.652353], [4.12389, 1.222364, 0.090991], [1.7028, 4.502504, 23.118751], [1.653889, 4.476627, 31.055695], [1.647997, 4.476568, 39.061952], [4.514854, 3.965986, 23.728565], [4.506926, 3.983891, 31.754878], [4.499759, 3.988669, 39.76893], [4.410029, 4.127468, 0.133328], [0.39691, 0.218073, 25.369247], [0.416208, 0.239797, 33.352391], [0.412617, 0.250054, 41.355765], [2.329264, 2.864486, 25.369302], [2.303076, 2.872284, 33.352391], [2.288736, 2.873285, 41.350692], [1.153299, 1.672733, 27.753766], [1.151074, 1.674109, 35.76126], [1.125295, 1.692771, 43.769999], [4.006108, 1.175004, 27.067559], [4.004111, 1.181373, 35.062077], [3.986855, 1.17809, 43.066417], [1.658846, 4.472848, 27.651615], [1.653889, 4.476627, 35.649087], [1.643722, 4.487105, 43.640798], [4.516814, 3.974078, 26.950813], [4.506926, 3.983891, 34.949904], [4.492128, 3.993815, 42.973427], [5.3849, 5.52619, 21.323586], [5.2386, 5.413202, 29.355286], [5.241792, 5.418203, 37.358772], [5.304986, 5.496257, 45.377657], [3.362581, 2.782823, 29.356208], [3.354924, 2.785716, 37.358772], [3.316045, 2.803021, 45.322689], [0.019594, -0.023652, 23.366032], [0.0, 0.0, 31.3492], [-0.003382, 0.003859, 39.358247], [2.825464, 2.811841, 23.371168], [2.829, 2.829, 31.3492], [2.823867, 2.830167, 39.354911], [2.825634, 2.865651, -0.074058], [0.000496, -0.007053, 27.362711], [0.0, 0.0, 35.355582], [-0.004416, 0.012369, 43.354638], [2.83973, 2.82855, 27.362687], [2.829, 2.829, 35.355582], [2.8039, 2.822842, 43.344008], [2.865269, 5.466054, 25.344834], [2.864913, 5.455777, 33.352391], [2.859189, 5.454432, 41.358218], [5.639215, 2.587886, 25.36323], [5.611775, 2.601161, 33.352391], [5.596447, 2.609495, 41.371501], [2.823725, 0.129213, 21.273186], [2.794826, 0.203254, 29.353862], [2.793087, 0.202223, 37.358772], [2.805417, 0.13755, 45.392039], [0.050883, 3.055249, 29.351958], [0.046225, 3.056839, 37.358772], [0.019152, 3.075617, 45.40957]]}}, "run_times": ["r²SCAN relaxation of a strained layer in the DFT code, 4 runs (20 atoms): 30 to 52 s each on 16 vCPUs (AMD EPYC, Intel Xeon).", "r²SCAN bands and permittivity of a strained layer in the DFT code, 2 runs (20 atoms): 105 to 115 s each on 16 vCPUs (AMD EPYC, Intel Xeon).", "r²SCAN, HSE06, dielectric-dependent hybrid and spin–orbit levels of a strained layer in the DFT code, 2 runs (20 atoms): 149 to 282 s each on 16 vCPUs (AMD EPYC, Intel Xeon).", "r²SCAN relaxation of the superlattice (120 atoms): 414 s on 16 vCPUs (Intel Xeon)."]}